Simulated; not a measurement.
{"property": "adsorption energy", "adsorbate": "C2H2", "adsorbate_name": "acetylene", "adsorbate_formula": "C2H2", "surface": "Ru(0001), with a full layer of H in fcc hollows", "series": ["Adsorption of the C2 hydrocarbons on Ru(0001), with a full layer of H in fcc hollows, changing the order of the C–C bond", "Adsorption of C2H2 on Ru(0001), changing how the surface is ended"], "definition": "The energy of the slab with one adsorbate, less those of the relaxed clean slab and the free adsorbate, so that a negative one means binding. It has no zero-point, thermal or spin–orbit term.", "method": "Plane-wave PAW DFT, with a dipole correction and Gaussian smearing of 0.2 eV, extrapolated to none. r²SCAN+rVV10 relaxed the slabs at a cutoff of 570 eV with a shifted 2×2 mesh, and their energies are single points with a shifted 3×3 mesh. rev-vdW-DF2, vdW-DF2 and RPBE each relaxed the lowest structure and its references again, with no search of its own (so a looser form may be lower in it) and with the slab scaled to its own lattice, at 510 eV (570 for vdW-DF2). The free adsorbate is in a box, at Γ with 0.01 eV of smearing. The DFT code's cutoffs are the middle of a smooth edge, and its single points have its search for lower electronic states. The slab's runs have no spin.", "slab": "The slab was cut from the bulk crystal, with 4 atomic layers. The lowest 2 are held at the bulk's places. Its cell has 64 Ru and 16 H, and one adsorbate on one side, which is 0.99 per nm².", "search": "The learned potential PET-MAD with D3 and another learned potential proposed poses from 208 starts and 48 further moves. DFT took a few steps in 10 trials, and went on to relax 2. The search was for the whole molecule, and didn't look for its reactions, whose products may lie much lower. Starts were put in contact, so a barrier may lie between the gas and a structure here.", "known_errors": "This sort of face wasn't checked against measurements. On others r²SCAN+rVV10 mostly bound small adsorbates too strongly, with mean errors of 23% for atoms, radicals and CO on bare metals, 31% for other molecules there and 41% on bare conducting compounds. Against the RPA on its own structures, on Cu, Ru, Mo and TiN, r²SCAN+rVV10 bound molecules more strongly by 0.42 eV on average (44%, in 38 cases), and atoms and radicals by 0.45 eV (12%, in 17). rev-vdW-DF2 did so by 21% and 13%. In 70 random cases, two searches that were at least as thorough as this one differed by over 0.05 eV in five (by up to 1.2 eV, or about 50%), and in a sixth only one of them found a minimum with the molecule whole. So a lower structure is missed in a few per cent or more. In 25 cases, 1.3 to 2 times the area moved the energy by 0.02 eV on average (1%), and 0.19 at most. On ten metallic faces two more held layers moved CO's and O's energies by 0.06 eV on average (2%), and by 0.13 at most.", "adsorption_energy_eV": {"r²SCAN+rVV10": -1.13, "rev-vdW-DF2": -1.05, "vdW-DF2": -0.09, "RPBE": -0.39}, "agreement": "The 4 functionals agree on the sign. They span 1.04 eV, or 92% of r²SCAN+rVV10's value.", "lower_product_from_another_start": {"about": "So in r²SCAN+rVV10 the whole adsorbate is at best metastable. The barrier to this wasn't calculated and may be high, and other products may lie lower.", "binding": "It has become C2H3 (with H from the slab, bonded to the surface's Ru). Within the slab 3 Ru–H bonds opened.", "energy_from_the_same_zero_eV": {"r²SCAN+rVV10": -1.98, "rev-vdW-DF2": -1.83, "vdW-DF2": -1.12, "RPBE": -1.2}}, "in_r²SCAN+rVV10": {"geometry": {"about": "A bond here is a distance within 0.4 Å of the sum of two covalent radii, or 0.3 Å with H.", "binding": "2 of its C are each bonded to 2 Ru of the surface. Within the slab 1 Ru–H bond opened and 1 Ru–H bond formed.", "bonds_to_the_surface": {"adsorbate C (which had bonds to 1 C and 1 H) to surface Ru (which had 3 H among its neighbours)": {"ang": [2.05, 2.05, 2.2, 2.2], "bond_index_ICOBI": [0.69, 0.69, 0.38, 0.38]}}, "height_of_its_lowest_C_over_the_outermost_Ru_ang": 1.79, "its_most_changed_bonds_free_and_adsorbed_ang": {"C–C": [[1.198, 1.377]], "C–H": [[1.062, 1.087], [1.063, 1.087]]}, "largest_move_in_the_slab_but_for_H_ang": {"Ru": 0.17}, "shortest_distance_to_its_periodic_images_ang": 8.17}, "parts_of_the_energy_eV": {"straining_the_slab": 1.38, "straining_the_adsorbate": 2.78, "joining_the_two_in_those_shapes": -5.29}, "rVV10's_term_within_the_whole_eV": -0.28, "bader_charges_e": {"warning": "Some basins in these runs were ill defined or lay off the nuclei, so these charges are less sure than usual.", "net_on_the_adsorbate's_atoms": -0.4, "at_its_closest_bonds_before_and_after": {"adsorbate C (which had bonds to 1 C and 1 H)": [-0.16, -0.26], "surface Ru (which had 3 H among its neighbours)": [0.21, 0.32]}}, "dipole_of_the_free_adsorbate_debye": 0.0, "work_function_clean_and_covered_eV": [5.08, 4.65], "d_band_centre_of_the_clean_site_from_the_fermi_level_eV": {"Ru": -1.82}, "vibrations": {"about": "Harmonic and unscaled. The slab is fixed. Modes against the surface are rough, and those under 100 cm⁻¹ aren't listed.", "free_per_cm": [3516, 3416, 2059, 767, 765, 632, 631], "adsorbed_per_cm": [3124, 3102, 1336, 1179, 1031, 907, 800, 618, 516, 399, 310, 307], "change_of_zero_point_energy_on_adsorption_eV": 0.11}, "structure": {"about": "In Å, from the slab's nearest atom, with z along the outward normal.", "cell_ang": [[10.788, 0.0, 0.0], [-5.394, 9.343, 0.0], [0.0, 0.0, 28.0]], "adsorbate": ["C 2.07 -0.97 1.67", "C 0.70 -0.97 1.66", "H 2.69 -1.35 2.48", "H 0.07 -1.35 2.47"], "nearest_atoms_of_the_slab": ["Ru 0.00 0.00 0.00", "Ru 2.78 0.00 0.00", "H 1.40 0.85 0.65", "Ru 1.39 -2.26 0.02", "H -1.43 -0.70 0.86", "H 4.20 -0.70 0.86", "H 0.05 -3.16 0.88", "H 2.71 -3.16 0.87", "H 2.95 1.58 0.94", "H -0.17 1.59 0.93", "Ru 4.11 -2.32 -0.17", "Ru -1.35 -2.33 -0.16", "H -2.67 -3.08 0.89", "H 5.44 -3.09 0.89"]}}, "as_the_other_functionals_relaxed_it": {"rev-vdW-DF2": {"lattice_longer_by_percent": 0.5, "bond_from_its_C_to_Ru_ang": 2.06}, "vdW-DF2": {"lattice_longer_by_percent": 3.6, "binding": "2 of its C are each bonded to 2 Ru of the surface. Within the slab 3 Ru–H bonds opened and 1 Ru–H bond formed.", "bond_from_its_C_to_Ru_ang": 2.09}, "RPBE": {"lattice_longer_by_percent": 1.4, "bond_from_its_C_to_Ru_ang": 2.07}}, "orbital_levels_from_the_vacuum_eV": {"about": "An empty level within 1.2 eV of the vacuum is left out.", "r²SCAN+rVV10": {"free_adsorbate": {"highest_filled": -7.4}}}, "runs_below": "They are those on the slab with its adsorbate, and any that ran out of memory. The references' had like inputs, and are left out with their warnings. The first steps were stopped after six on purpose, which the DFT code can call a failure.", "run_times": ["relaxations with a learned potential, and not DFT (84 atoms): 9 s on one shared H100.", "search for poses with the learned potential PET-MAD-S 1.6.0 and D3 (84 atoms): 981 s on 16 vCPUs (AMD EPYC).", "r²SCAN+rVV10 first steps from several poses in the DFT code, 3 runs (84 atoms): 397 to 1,203 s each on 8 vCPUs (AMD EPYC, Intel Xeon).", "r²SCAN+rVV10 forces at displaced structures, for vibrations, in the DFT code (84 atoms): 2,027 s on 8 vCPUs (AMD EPYC).", "r²SCAN+rVV10 single point, 2 runs (84 atoms): 751 to 1,067 s each on 8 vCPUs (Intel Xeon).", "rev-vdW-DF2 relaxation, 2 runs (84 atoms): 132 to 149 s each on 8 vCPUs (AMD EPYC).", "rev-vdW-DF2 single point, 2 runs (84 atoms): 99 to 156 s each on 8 vCPUs (AMD EPYC, Intel Xeon).", "vdW-DF2 relaxation, 2 runs (84 atoms): 160 to 230 s each on 8 vCPUs (AMD EPYC).", "vdW-DF2 single point, 2 runs (84 atoms): 93 to 160 s each on 8 vCPUs (AMD EPYC, Intel Xeon).", "RPBE relaxation, 2 runs (84 atoms): 117 to 118 s each on 8 vCPUs (AMD EPYC).", "RPBE single point, 2 runs (84 atoms): 83 to 142 s each on 8 vCPUs (AMD EPYC, Intel Xeon)."]}